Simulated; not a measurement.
{"formula": "La3B4", "space_group": "Immm", "property": "magnetic moments under pressure", "method": {"name": "r²SCAN, from cells of slightly less and more volume with the shape and atoms relaxed, at 0 K", "program": "dft", "known_error": "In our tests of r²SCAN on three strongly magnetic metals, the net moment's fall with pressure was within 12% of the measured one in two of them, but three times too small in YFe₂, and in 29 crystals whose d ln m/d ln V was 1 or more, another meta-GGA found no magnetic order in half, and typically differed by a factor of two in the rest."}, "caution": "The crystal's structure or ground state is in some doubt; see the notes after the results.", "structure": {"cell": {"a": 3.179, "b": 3.896, "c": 22.251}, "sites": [["La", "2a", 0, 0, 0], ["La", "4j", 0.5, 0, 0.1659], ["B", "4i", 0, 0, 0.4224], ["B", "4j", 0.5, 0, 0.4042]], "relaxed_in": "r²SCAN", "starting_structure": "a guess, made by putting other elements into a known structure and scaling its cell"}, "values": {"log_moment_slope_with_log_volume": -2.78, "hydrostatic_bulk_modulus_GPa": null}, "ground_state": {"method": "r²SCAN", "program": "dft", "energy_above_hull_meV_per_atom": 58, "magnetic_order": "ferrimagnetic"}, "notes_on_the_results": {"notes": ["With 2% less and more volume (steps of 0.02 in ln V), and the shape and atoms relaxed, in the same magnetic order, the pressure changes by +1.20 and −1.08 GPa, which is a bulk modulus of 57.0 GPa. Each 1% of volume changes a by 0.18%, b by 0.30% and c by 0.53%. Since layers, chains and molecules are too easily squeezed without dispersion forces, that modulus can't be trusted, and nor can a slope per GPa, so neither counts as a result.", "The integral of the spin density's size, which is 0.12 μB per atom, changes by +4.82% when squeezed and by −6.30% when stretched, so d ln m/d ln V is −2.78. The net moment changes by +0.014 and −0.037 μB per formula unit.", "The remaining notes are on the crystal's structure and ground state.", "The crystal's relaxation moved far from the starting structure.", "DFT often gives a metal weak moments that the real one lacks, so this one's may not be real."]}, "run_times": {"this_property": ["r²SCAN relaxation in a fixed cell, 6 runs (7 atoms, 800 k-points, spin-polarised): from 54 s (2 steps) to 3.3 min (4 steps) on 16 vCPUs (Intel Xeon), summing to 11 min."]}}